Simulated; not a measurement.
{"formula": "Na2ZrF6", "space_group": "P2_1/c", "property": "elastic stiffness", "method": {"name": "r²SCAN, from the stresses under strains of about 1% with the atoms relaxed, at 0 K", "program": "dft", "known_error": "In our tests of r²SCAN on semiconductors and insulators without moments, the bulk modulus was typically 6% from the measured one (167 crystals), and the shear modulus 4%, mostly too high (57)."}, "notes": ["The constants are the independent ones, in Voigt's notation, with x along a and y in the plane of a and b.", "The first three moduli are a polycrystal's, as Hill's means of Reuss's and Voigt's bounds, and they give the sound speeds and the Debye temperature. The hydrostatic bulk modulus is a single crystal's, in the limit of zero pressure. The minimum conductivity is Cahill's estimate of what vibrations alone would carry in the same solid fully disordered, at high temperature, and isn't the crystal's.", "An elastically stable crystal can still have unstable vibrations.", "The remaining notes are on the crystal's structure and ground state.", "The gap of a halide in r²SCAN is typically 25 to 35% too narrow, by our tests."], "structure": {"cell": {"a": 5.542, "b": 5.359, "c": 15.991, "beta": 94.87}, "sites": [["Na", "4e", 0.1733, -0.0075, 0.0922], ["Na", "4e", 0.2536, 0.5292, 0.2518], ["Zr", "4e", 0.3238, 0.0462, 0.4013], ["F", "4e", 0.0656, 0.2142, 0.3186], ["F", "4e", 0.1091, 0.7417, 0.8631], ["F", "4e", 0.1498, 0.2318, 0.9776], ["F", "4e", 0.3712, 0.6775, 0.0128], ["F", "4e", 0.4308, 0.1876, 0.6468], ["F", "4e", 0.4817, 0.7162, 0.6681]], "relaxed_in": "r²SCAN", "starting_structure": "a measured one from the Crystallography Open Database"}, "values": {"bulk_modulus_GPa": 46.5, "shear_modulus_GPa": 22.2, "young_modulus_GPa": 57.5, "poisson_ratio": 0.29, "elastically_stable": true, "elastic_constants_GPa": {"C11": 85.6, "C12": 32.2, "C13": 27.0, "C22": 72.0, "C23": 27.4, "C33": 93.1, "C44": 23.7, "C55": 13.7, "C66": 24.3, "C15": 1.0, "C25": 4.4, "C35": 5.1, "C46": 2.7}, "density_g_per_cm3": 3.53, "hydrostatic_bulk_modulus_GPa": 45.8, "bulk_modulus_bounds_GPa": [45.8, 47.1], "shear_modulus_bounds_GPa": [21.2, 23.3], "universal_anisotropy_index": 0.52, "bulk_over_shear_modulus": 2.09, "young_moduli_along_x_y_z_GPa": [68.4, 55.7, 78.6], "linear_compressibilities_along_x_y_z_per_TPa": [6.32, 8.9, 6.61], "longitudinal_sound_speed_km_per_s": 4.65, "transverse_sound_speed_km_per_s": 2.51, "mean_sound_speed_km_per_s": 2.8, "debye_temperature_K": 354, "minimum_lattice_thermal_conductivity_W_per_m_K": 0.97}, "ground_state": {"method": "r²SCAN", "program": "dft", "energy_above_hull_meV_per_atom": 1, "magnetic_order": "none"}, "run_times": {"this_property": ["r²SCAN relaxation in a fixed cell for the elastic constants, 9 runs (36 atoms, 50 k-points): from 19 s (4 steps) to 42 s (6 steps) on 16 vCPUs, summing to 4.9 min."]}}